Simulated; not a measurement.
{"formula": "TlInTe2", "space_group": "I4/mcm", "property": "band gap", "method": {"name": "HSE06, without phonons or spin–orbit coupling, but for the values that name the coupling", "program": "dft"}, "notes": ["HSE06's band edges were sought on its k-mesh, at points where the ground state's bands lie at or near their edges, and where its own levels pointed to a narrower gap. So a place that symmetry doesn't fix is usually taken from those bands, and is only rough.", "The change that spin–orbit coupling makes to the gap is from HSE06 made self-consistent with it.", "In our tests on 16 gaps under 4 eV, HSE06 with the coupling was 0.2 eV narrower than measured on average, and it can be 1 eV narrower in an ionic crystal.", "Coordinates of k are in the reciprocal axes of the conventional cell."], "structure": {"cell": {"a": 8.524, "c": 7.22}, "sites": [["Tl", "4a", 0, 0, 0.25], ["In", "4b", 0, 0.5, 0.25], ["Te", "8h", 0.1803, 0.6803, 0]], "relaxed_in": "r²SCAN+rVV10", "starting_structure": "a measured one from the Crystallography Open Database"}, "values": {"band_gap_eV": 0.94, "gap_type": "indirect", "valence_top_at": "zone-boundary point k = (1, 0, 0)", "conduction_bottom_at": "near k = (0.5, 0.5, 0.26)", "least_direct_gap_eV": 1.08, "least_direct_gap_at": "near k = (1, 0, 0.11)", "band_gap_with_spin_orbit_eV": 0.84, "gap_type_with_spin_orbit": "indirect, but nearly direct", "least_direct_gap_with_spin_orbit_eV": 0.87}, "measured": ["Measured: band gap 0.86 eV (indirect)."], "ground_state": {"method": "r²SCAN+rVV10", "program": "dft", "energy_above_hull_meV_per_atom": 0, "band_gap_eV": 0.71, "band_gap_with_spin_orbit_eV": 0.62, "magnetic_order": "none"}, "notes_on_the_results": {"on_the_method": {"known_error": "In our tests on 27 semiconductors to which it gave under 1 eV, HSE06 missed the measured gap by 0.2 eV on average."}}, "run_times": {"this_property": ["HSE06 single point with band energies, 2 runs (8 atoms): 11 s (3×3×3 k-mesh, bands at 3 k-points) and 18 s (4×4×4 k-mesh, bands at 4 k-points) on 16 vCPUs (AMD EPYC).", "HSE06+SOC single point with band energies (8 atoms, 3×3×3 k-mesh, bands at 3 k-points): 80 s on 16 vCPUs (AMD EPYC).", "Together these used 29 vCPU-minutes."]}}